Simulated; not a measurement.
{"series": "The 1/2⟨110⟩ 60° dislocation, in its lowest form found, in fcc crystals", "what_changes": "the host", "about": "These values are gathered from the members' own records, and the series may have further members that aren't given here. A pair of members is compared in the methods that have both. The methods disagree on it if two put it in opposite orders, each by more than any stated margin, and it's otherwise too close to tell if one is within that margin. Signs are counted likewise. A percentage is null where the mean size is within the margin. Agreement between methods doesn't show that they're right.", "quantities": [{"quantity": "the excess energy in that array, in eV for each Å of line", "methods_and_checks": ["Plane-wave PAW DFT, on periodic arrays of dislocations 1 to 4 nm apart. PBEsol relaxed the structures, or RPBE those of Fe, Co and Ni, and the other methods are single points. Three cores were compared with electron micrographs, within a check that failed on semiconductors. r²SCAN makes Al's Lomer core compact, as seen. In PBEsol, Ti's prismatic edge is 7% too narrow, and the partials of Al's 60° dislocation are 24% too far apart (18–36% by other fits, with 30% allowed). Energies, bond lengths and all other cores, including every bcc one, are unchecked."], "members": [{"member": "Ni", "RPBE": 0.76, "r²SCAN": 0.918}, {"member": "Cu", "PBEsol": 0.555, "r²SCAN": 0.54, "RPBE": 0.453}, {"member": "Rh", "PBEsol": 1.52, "r²SCAN": 1.451, "RPBE": 1.292}, {"member": "Ir", "PBEsol": 2.134, "r²SCAN": 2.117, "RPBE": 1.905}, {"member": "Pd", "PBEsol": 0.679, "RPBE": 0.528}, {"member": "Pt", "PBEsol": 0.805, "r²SCAN": 0.687, "RPBE": 0.646}, {"member": "Al", "note": "Its shear moduli moved by 10 to 20% between the two finest k-meshes tried, and K and the core's energy rest on them.", "PBEsol": 0.402, "r²SCAN": 0.496, "RPBE": 0.368}, {"member": "Ag", "PBEsol": 0.431, "r²SCAN": 0.375, "RPBE": 0.304}, {"member": "Au", "note": "Its shear moduli moved by 10 to 20% between the two finest k-meshes tried, and K and the core's energy rest on them.", "PBEsol": 0.357, "r²SCAN": 0.288, "RPBE": 0.25}], "agreement": {"margin": 0.005, "r²SCAN against RPBE": {"on_each_member's_sign": {"agree": 8, "disagree": 0}, "on_each_pair's_order": {"agree": 28, "disagree": 0}, "mean_difference": 0.112, "mean_absolute_difference_as_percent_of_the_mean_size": 15.0, "mean_absolute_difference_in_changes_between_members_as_percent_of_their_mean_size": 11.8}, "PBEsol against RPBE": {"on_each_member's_sign": {"agree": 8, "disagree": 0}, "on_each_pair's_order": {"agree": 27, "disagree": 1}, "mean_difference": 0.142, "mean_absolute_difference_as_percent_of_the_mean_size": 19.8, "mean_absolute_difference_in_changes_between_members_as_percent_of_their_mean_size": 12.5}}}]}